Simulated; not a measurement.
{"formula": "CaLa2Ag3", "space_group": "P4/mmm", "property": "electric field gradients and quadrupole couplings", "method": {"name": "r²SCAN", "program": "dft", "known_error": "In our tests on 74 crystals, 83 quadrupole couplings of various elements lay typically 10% from the measured ones, and within 25% four times in five, though small ones can be far off."}, "notes": ["The gradients are for atoms at rest. Vzz is the tensor's principal value of largest size. A coupling is the size of eQVzz/h, for the isotope's tabulated quadrupole moment Q (Stone, IAEA, INDC(NDS)-0833, 2021). A site's number counts its element's sites in the structure's order."], "caution": "Some of these results are doubtful; see the notes after them.", "values": {"sites": {"Ca": {"Vzz_1e21_V_per_m2": 0.25, "asymmetry": 0.0, "isotope": "43Ca", "quadrupole_coupling_size_MHz": 0.245, "highest_NQR_line_MHz": 0.053}, "La": {"Vzz_1e21_V_per_m2": -3.81, "asymmetry": 0.0, "Vzz_axis": "along c", "isotope": "139La", "quadrupole_coupling_size_MHz": 19.0, "highest_NQR_line_MHz": 4.07}, "Ag1": {"Vzz_1e21_V_per_m2": -1.12, "asymmetry": 0.0}, "Ag2": {"Vzz_1e21_V_per_m2": 0.37, "asymmetry": 0.0}}}, "structure": {"cell": {"a": 3.749, "c": 11.471}, "sites": [["Ca", "1a", 0, 0, 0], ["La", "2g", 0, 0, 0.3279], ["Ag", "1d", 0.5, 0.5, 0.5], ["Ag", "2h", 0.5, 0.5, 0.1619]], "relaxed_in": "r²SCAN", "starting_structure": "a calculated one from the Alexandria database"}, "ground_state": {"method": "r²SCAN", "program": "dft", "energy_above_hull_meV_per_atom": 23, "magnetic_order": "none"}, "notes_on_the_results": {"notes": ["At Ca, Ag1 and Ag2, a coarser mesh of k-points may change the gradient by up to a quarter, or by 0.04 × 10²¹ V/m² where it is small."]}, "run_times": {"this_property": ["r²SCAN single point with electric field gradients (6 atoms, 2,420 k-points): 12 s on 16 vCPUs (AMD EPYC).", "r²SCAN single point with electric field gradients (6 atoms, 1,152 k-points): 27 s on 4 vCPUs (AMD EPYC).", "Together these used 5.0 vCPU-minutes."]}}